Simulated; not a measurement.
{"film": "amorphous Ga–Zn oxide (Ga:Zn = 5:1)", "defect": "an oxygen vacancy", "method": "Plane-wave PAW DFT in VASP 6.6.1, with the potentials In_d, Ga_d_GW, Zn, O and H, at 450 eV, in a periodic amorphous cell of about 72 metal atoms, made self-consistent at the one k-point (¼, ¼, ¼). Each run begins with a rough one in PBEsol, which in a charged cell gives a BRMIX warning, as it starts from neutral atoms. Every run is a single point at a structure that r²SCAN relaxed in our DFT code, in a cell that a learned potential had quenched. A defect's structure is a minimum from a search about one site. It needn't be the lowest there, nor its charge the stable one. The cell has one defect for about 100 O, and a uniform background cancels any charge. Its O are matched to the perfect film's by the least movement, which also names any vacant site, and a distance from the defect is from the nearest of that site and its H. r²SCAN and LAK are meta-GGAs, and HSE06 is a screened hybrid. A shift is a core electron's binding energy, as XPS sees it, less its element's mean in the perfect cell. An initial-state shift has no hole, and is that of the depth of r²SCAN's 1s level, for the metals too. A shift with the hole comes from the cost in total energy of taking an electron from one atom's O 1s, In 3d, Ga 2p or Zn 2p shell and out of the cell, while the valence electrons relax, without spin, and the atoms and the other core electrons are held. That cost less the 1s level's depth is set against its mean over eight O, or two atoms of that metal, drawn at random from the perfect cell, and the difference is added to the initial-state shift. A defect's cell is aligned with the perfect one on the levels of the half of the atoms that lie furthest from the defect. The atoms described are any hydroxyl's O, the nearest metal to any H on metal and, where electrons are trapped, the nearby metal or pair of metals whose spheres gain most s electrons in r²SCAN. Beside an H, those must also match the metals that hold the electrons in our DFT code. If that leaves no O or no metal, the most changed one is added, which is that within 4 Å whose 1s level the defect moves most, up or down. In, Ga and Zn count as bonded to O within 2.65, 2.35 and 2.5 Å, and to H within 2.45, 2.2 and 2.25, and H to O within 1.3.", "film's_making": "The film is modelled by 8 cubic, periodic and stoichiometric cells of 174 atoms, with no surface and no hydrogen of their own. A learned potential cooled each from a melt, at 10 K/ps from 1,900 to 700 K, at no pressure. r²SCAN relaxed the cells to zero pressure, though a cube keeps a shear stress of about 1 GPa, and aged them: it put a vacancy (neutral, and +2) or a proton at each O, or a hydride beside each metal atom, relaxed, undid that and relaxed again, and kept any form that was over 0.04 eV lower with no O–O or metal–metal bond. A wider search can still find lower ones. A sputtered or ALD film isn't made so, and its structure may differ.", "known_errors": "An initial-state shift can have the wrong sign beside a defect: in our first 450 or so defects, r²SCAN's hole added 0.4 to 1.0 eV at a hydroxyl, and took 0.3 to 1.0 eV from a metal with trapped electrons, 0.2 ± 0.1 from a hydride's metal and 0.1 ± 0.2 from an O beside a vacancy. Beside a charged defect that was alone, with no free carriers, the shifts would be roughly 0.2 eV higher for each positive charge and lower for each negative one, which can be 100% of them, and that isn't added. The few drawn atoms leave the zero of the shifts with a hole unsure by about 0.04 eV, or 8% of a shift of 0.5 eV. In five defects' cells, a cutoff of 600 eV or four k-points moved r²SCAN's shifts by at most 0.01 eV, or 2% of their mean size. Between gases, such shifts were within about 5% of those of PySCF with all electrons, though each metal had only two or three gases. No larger cell was tried, and no second code has repeated a film.", "lab_check": "Against hydroxyls' measured O 1s shifts in eight crystalline hydroxides and oxyhydroxides, r²SCAN's were 14% (0.16 eV) off on average, mostly too small, which passes our bar of 25%. LAK's and HSE06's were 12% off. In amorphous InGaZnO₄, ZnGa₂O₄ and ZnAl₂O₄, seven separations of O 1s from a metal's line, less the same in that metal's own oxide, were 92% (0.23 eV) off in r²SCAN, which misses that bar, though the sources themselves scatter by 0.1 to 0.3 eV. The shifts of metal–metal bonds in GaSe and InSe had the right sign and were 33% too small, but are too few for a test. No shift at a vacancy or a hydride was checked.", "series": "XPS shifts: oxygen vacancies in amorphous Ga–Zn oxide (Ga:Zn = 5:1)", "cell": {"name": "cell 6, site 141", "atoms_with_no_defect": "Ga60 Zn12 O102", "side_Å": 12.78, "film's_density_g/cm³": 5.2}, "charge": "+2", "metals_about_the_vacant_site_in_the_perfect_film": "Ga3", "atoms_within_4_Å_of_the_defect_or_described_below,_by_their_numbers_in_this_cell,_xyz_in_Å": "the vacant site: 0.00 0.00 0.00; O 135: 1.43 -0.69 -0.40; Ga 42: -0.29 -1.81 -0.57; Ga 53: -0.27 1.42 1.60; Ga 44: 1.94 0.98 -0.78; O 108: 0.96 2.10 0.29; O 163: -1.68 0.20 1.83; O 125: 0.46 -2.24 1.20; O 121: -0.52 -1.21 -2.37; O 137: -1.48 1.96 -1.38; O 85: -2.06 -2.09 0.06; Ga 48: 2.21 -1.85 0.81; O 170: 1.50 1.12 -2.57; O 103: 0.92 0.86 2.96; O 109: -1.60 2.74 1.54; Ga 3: -2.73 -1.50 1.69; Ga 2: -0.07 2.10 -3.03; O 76: 0.20 -3.42 -1.49; Ga 41: -2.21 3.19 -0.18; Ga 34: -2.23 -1.53 -2.87; O 149: 3.16 -1.06 2.13; Ga 6: -3.19 1.46 1.89; Ga 22: 1.05 3.81 -0.52", "atoms": [{"line": "O 1s of atom 108", "is": "the most changed O within 4 Å", "neighbours_(and_how_many_O_each_metal_has)": "Ga at 1.84 Å (4 O), Ga at 1.89 Å (4 O), Ga at 1.92 Å (4 O)", "from_the_defect_Å": 2.33, "in_the_perfect_film": "Ga at 1.81 Å (4 O), Ga at 1.83 Å (4 O), Ga at 2.23 Å (5 O)", "moved_from_there_Å": 0.29, "initial-state_shift_in_r²SCAN_eV": 0.75, "of_which_the_change_from_the_perfect_film_eV": 1.05, "shift_with_the_hole_eV": {"r²SCAN": 0.84, "LAK": 0.85, "HSE06": 0.89}}, {"line": "Ga 2p of atom 53", "is": "the most changed metal within 4 Å", "neighbours": "O at 1.87, 1.88, 1.90 and 1.92 Å; nearest metal Ga at 2.94 Å", "from_the_defect_Å": 2.16, "in_the_perfect_film": "O at 1.87, 1.89, 1.94, 1.95 and 2.23 Å; nearest metal Ga at 2.87 Å", "moved_from_there_Å": 0.36, "initial-state_shift_in_r²SCAN_eV": 0.58, "of_which_the_change_from_the_perfect_film_eV": 0.56, "shift_with_the_hole_eV": {"r²SCAN": 0.56, "LAK": 0.56, "HSE06": 0.62}}], "other_atoms_within_4_Å": {"columns": "the atom (and its neighbours), its distance from the defect in Å, its initial-state shift in r²SCAN, and the change in that from the perfect film, in eV", "rows": ["O 135 (Ga3, was Ga2Zn) 1.63 0.18 0.23", "Ga 42 (5 O) 1.92 0.20 0.32", "Ga 44 (4 O) 2.31 0.15 0.52", "O 163 (Ga3) 2.50 -0.27 0.28", "O 125 (Ga3) 2.58 0.02 0.01", "O 121 (Ga3) 2.71 -0.06 0.10", "O 137 (Ga3) 2.81 -0.49 0.00", "O 85 (Ga3) 2.93 0.04 -0.06", "Ga 48 (4 O) 3.00 0.23 0.18", "O 170 (Ga3) 3.18 0.49 -0.01", "O 103 (Ga3) 3.22 0.62 0.12", "O 109 (Ga3) 3.53 -0.16 0.08", "Ga 3 (5 O) 3.54 0.03 0.09", "Ga 2 (5 O) 3.69 -0.03 0.03", "O 76 (Ga3) 3.74 -0.11 0.13", "Ga 41 (4 O) 3.89 -0.08 -0.03", "Ga 34 (4 O) 3.94 -0.09 -0.09", "O 149 (Ga2Zn) 3.95 0.60 0.50", "Ga 6 (5 O) 3.99 -0.20 0.09", "Ga 22 (4 O) 3.99 0.14 0.41"]}, "initial-state_shifts_in_r²SCAN_of_the_cell's_101_O": {"mean_change_from_the_perfect_film_of_the_12_within_4_Å_eV": 0.2, "greatest_eV": {"here": 1.18, "at_the_same_sites_in_the_perfect_film": 1.24}, "number_over_+0.8_eV": {"here": 6, "at_the_same_sites_in_the_perfect_film": 4}}, "rough_addition_to_the_shifts_beside_the_defect_if_it_were_alone,_with_no_background_or_free_carriers,_as_a_point_charge_in_the_film's_calculated_static_permittivity_eV": 0.47, "mean_seconds_for_one_hole_on_16_vCPUs,_with_the_last_two_starting_from_r²SCAN's_orbitals": {"the start in PBEsol": 222, "r²SCAN": 234, "LAK": 230, "HSE06": 2734}, "run_times": ["r²SCAN ground state, with core levels and field gradients, in VASP, 2 runs (173 to 174 atoms): 408 to 541 s each on 16 vCPUs (AMD EPYC, Intel Xeon).", "single points with a core hole in r²SCAN, then LAK, then HSE06, in VASP, 2 runs (173 atoms): 2,621 to 4,219 s each on 16 vCPUs (AMD EPYC, Intel Xeon).", "LAK ground state, with core levels and field gradients, in VASP (173 atoms): 576 s on 16 vCPUs (Intel Xeon).", "HSE06 ground state, with core levels and field gradients, in VASP (173 atoms): 4,097 s on 16 vCPUs (AMD EPYC)."]}